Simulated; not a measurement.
{"formula": "MoRh6In", "space_group": "P4/mmm", "property": "optical response and colour of a metal", "method": {"name": "r²SCAN", "program": "dft", "known_error": "In our tests on 21 metals, its reflectance near 633 nm missed the measured one by 4 percentage points in the median, but by 19 to 28 in copper, TiN and AuAl₂, and in an earlier test by 38 in VN."}, "notes": ["The spectrum is that of independent particles, without local fields or spin–orbit coupling. The free electrons' damping isn't calculated, but taken as 0.1 eV. The transitions between bands are smeared by 0.1 eV, and their lifetimes, which would smooth peaks and dips, are left out.", "A reflectance is a flat surface's at normal incidence, and the colour is that of its mirror reflection in daylight. They and ε are means over polarisations. The film is free-standing and has that mean ε, and the sunlight is AM1.5G. The sphere is far smaller than the wavelength, and a value for a range is a mean over photon energy. The dip is the lowest clear local minimum from 390 to 750 nm, and its place is only rough.", "The lowest plasmon is taken as the first energy at which ε₁ rises through zero with an ε₂ under 2, or under 5 if that zero is sharp. The strongest peak of energy loss can lie far higher. Over 8 eV ε₁ often grazes zero, so the plasmon can be many eV wide, and another zero could have counted. Its energy hasn't been tested against measurement."], "values": {"unscreened_plasma_energy_of_free_electrons_eV": 4.73, "least_unscreened_plasma_energy_over_polarisations_eV": 3.71, "polarisation_of_plasmon_and_onset": "across c", "lowest_plasmon_eV": 21.48, "interband_onset_eV": null, "reflectance_percent": {"450 nm": 70, "550 nm": 74, "633 nm": 69, "650 nm": 68}, "permittivity_at_633_nm": {"ε1": -2.3, "ε2": 56}, "dip_in_reflectance": {"wavelength_nm": 670, "reflectance_percent": 67}, "interband_ε2": {"0.5 eV": 64, "0.75 eV": 73, "1 eV": 73, "1.25 eV": 66, "1.5 eV": 55, "2 eV": 58, "3 eV": 23, "5 eV": 6.3}, "plasmonic_quality_−ε1/ε2_at_633_nm": 0.04, "colour_CIELAB": {"L*": 88, "a*": -3, "b*": 2, "C*": 3}, "sunlight_absorbed_by_an_opaque_piece_percent": 29, "daylight_through_a_10_nm_film_percent": 7, "width_of_hyperbolic_range_eV": 0.0, "absorption_of_a_small_sphere_in_water_um2_per_um3": {"400 to 700 nm": 6.9, "700 to 1350 nm": 2.4}, "mean_interband_ε2_from_800_to_2500_nm": 68}, "structure": {"cell": {"a": 3.87, "c": 7.779}, "sites": [["Mo", "1a", 0, 0, 0], ["Rh", "1c", 0.5, 0.5, 0], ["Rh", "1d", 0.5, 0.5, 0.5], ["Rh", "4i", 0, 0.5, 0.2362], ["In", "1b", 0, 0, 0.5]], "relaxed_in": "r²SCAN", "starting_structure": "a guess, made by putting other elements into another crystal's structure, and relaxing or resizing it with learned potentials"}, "ground_state": {"method": "r²SCAN", "program": "dft", "energy_above_hull_meV_per_atom": 0, "magnetic_order": "none"}, "notes_on_the_results": {"notes": ["The free electrons' plasma energy is 4.73 eV (5.2 across c and 3.7 along c). The plasmon is given for light polarised across c, where the crystal conducts best. That polarisation's ε₁ first rises through zero at 0.63 eV, but with an ε₂ of 65 that is too damped to count as a plasmon. The lowest zero that is sharp, or has little loss, is the plasmon at 21.48 eV.", "Up to 8 eV, the mean ε₂ of the transitions between bands has a local peak of 81 at 0.9 eV. For light polarised across c, the ε₂ of the transitions between bands is already over 1 at 0.3 eV, the lowest energy that is looked at, so no onset is given. A clear window, in which it stays under 1 just above the plasmon, is looked for only where the plasmon lies under 5 eV.", "At 633 nm, by axis, ε is −4.2 + 57i across c and 1.6 + 56i along c.", "The absorption of a small sphere of it in water has no strong, clear peak between 0.5 and 5 eV, but rises to 76 μm² per μm³ by 5 eV. The sphere's plasmon needs ε₁ near −3.5 and a small ε₂.", "From 1.31 eV to 1.97 eV, ε₁ is negative for one polarisation and positive for another, and that is the widest of several such stretches. But to count as hyperbolic it has to be larger in size than ε₂ in both, and no such range is 0.05 eV wide. Within that stretch it comes nearest at 1.43 eV, where ε is −6.0 + 63i across c and 5.2 + 52i along c."]}, "run_times": {"this_property": ["r²SCAN single point with independent-particle optics (8 atoms, 512 k-points, 138 bands, k·p interpolation between the k-points): 1.7 min on 4 vCPUs (AMD EPYC)."]}}